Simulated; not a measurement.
{"formula": "LaCuZnP2", "space_group": "P3m1", "property": "dielectric response", "method": {"name": "r²SCAN perturbation theory, at 0 K", "program": "our DFT code"}, "notes": ["Our six compounds of Cu had electronic permittivities 15 to 38% too high.", "The indices and the reflectance, at normal incidence, hold well below the gap and above the vibrations, and the polarisability is by Clausius and Mossotti's relation. A single permittivity is a mean over directions, and the single index and the reflectance follow from the mean electronic permittivity. The principal indices are listed lowest first, and the birefringence is their spread.", "Tensors have x along a and y in the plane of a and b, and a Born tensor is that of the atom at its site's listed position, with a row for each direction of the field. An element's sites are numbered in the structure's order.", "The listed frequencies are harmonic, at Γ and transverse, with each degenerate set given once. Stability away from Γ wasn't calculated.", "The static permittivity is for a cell that keeps its shape, so it leaves out any part from a piezoelectric strain."], "caution": "Some of these results are doubtful; see the notes after them.", "values": {"static_permittivity": 25.9, "electronic_permittivity": 16.0, "ionic_permittivity": 9.84, "refractive_index": 4.0, "principal_refractive_indices": [3.942, 3.942, 4.118], "birefringence": 0.176, "reflectance_below_the_gap": 0.36, "electronic_polarisability_Å3_per_formula_unit": 19.2, "static_permittivity_tensor": [[24.4, 0, 0], [0, 24.4, 0], [0, 0, 28.7]], "electronic_permittivity_tensor": [[15.5, 0, 0], [0, 15.5, 0], [0, 0, 17.0]], "born_charges_e": [{"site": "La", "mean": 4.41, "tensor": [[4.13, 0, 0], [0, 4.13, 0], [0, 0, 4.98]]}, {"site": "Cu", "mean": 0.27, "tensor": [[0.3, 0, 0], [0, 0.3, 0], [0, 0, 0.23]]}, {"site": "Zn", "mean": 2.02, "tensor": [[1.94, 0, 0], [0, 1.94, 0], [0, 0, 2.2]]}, {"site": "P1", "mean": -3.53, "tensor": [[-3.45, 0, 0], [0, -3.45, 0], [0, 0, -3.68]]}, {"site": "P2", "mean": -3.18, "tensor": [[-2.91, 0, 0], [0, -2.91, 0], [0, 0, -3.73]]}], "infrared_active_frequencies_cm-1": [74, 106, 120, 177, 220, 239, 266, 331], "permittivity_that_each_adds": [0.04, 1.27, 0.03, 0.31, 3.44, 4.1, 0.5, 0.15], "other_optical_frequencies_cm-1": [], "highest_polar_longitudinal_frequency_cm-1": 339}, "structure": {"cell": {"a": 4.055, "c": 6.789}, "sites": [["La", "1a", 0, 0, 0], ["Cu", "1b", "1/3", "2/3", 0.349], ["Zn", "1c", "2/3", "1/3", 0.6084], ["P", "1b", "1/3", "2/3", 0.7153], ["P", "1c", "2/3", "1/3", 0.2556]], "relaxed_in": "r²SCAN", "starting_structure": "a calculated one from the Alexandria database"}, "ground_state": {"method": "r²SCAN", "program": "our DFT code", "energy_above_hull_meV_per_atom": 0, "magnetic_order": "none"}, "repeats": [{"of": "the dielectric response", "report": ["The electronic permittivity wasn't repeated. In r²SCAN the least direct gap is only 0.99 eV, and under 1 eV VASP's response needs more k-points than we give it time for. The repeat of the ions' part gave nothing.", "The Born charges weren't repeated either, so only the lowest and highest transverse frequencies count as repeated.", "VASP calculated the vibrations at Γ from displacements in r²SCAN, for the crystal as our DFT code relaxed it.", "Optical vibrations at Γ in cm⁻¹, each with the element that has the largest share of its kinetic energy: 74 (×2, 47% Zn), 106 (×2, 50% La), 120 (75% Cu), 177 (48% La), 219 (80% P), 239 (×2, 82% P), 266 (×2, 82% P), 331 (96% P). In a polar crystal these are the transverse frequencies."], "run_times": {"this_calculation": ["Our DFT code, r²SCAN DFPT Γ-point phonons with their ground state (5 atoms, 288 k-points): 14 s on 16 vCPUs (AMD EPYC)."]}}], "notes_on_the_results": {"notes": ["The k-mesh may be coarse for the vibrations. It wasn't refined further, since a small error in their forces would change the static permittivity by under 4%.", "The least direct gap is only 0.99 eV in r²SCAN, whose gaps are usually too narrow, so the electronic permittivity and the figures that grow with it may be too large. In our tests r²SCAN's ε∞ was 7% above measurement in GaAs, but 29% in Cu₂O, whose band edge has d states.", "Of the 9.84 that the ions add to the mean permittivity, 4.10 comes from the vibration at 239 cm⁻¹ (kinetic energy 82% P), 3.44 from that at 220 cm⁻¹ (80% P and 13% Zn) and 1.27 from that at 106 cm⁻¹ (50% La, 35% Cu and 14% Zn). The polar vibrations' mean frequency, weighted by what each adds and taken over inverse squares, is 189 cm⁻¹.", "The lowest optical vibration's kinetic energy is 47% Zn, 35% Cu and 17% P, and the highest one's 96% P.", "With so narrow a gap the electronic permittivity can be far off.", "The remaining notes are on the crystal's structure and ground state.", "In r²SCAN, a gap as narrow as this crystal's is often half the real one, or less."], "on_the_method": {"known_error": "In our tests against measurements, in r²SCAN, electronic permittivities over 5, in transition metals' compounds, were typically 16% too high (12 crystals), and static ones from 20 to 40 were 16% off (20, mostly measured at room temperature)."}}, "run_times": {"this_property": ["Our DFT code, r²SCAN DFPT Γ-point phonons, permittivity and Born charges with their ground state (5 atoms, 288 k-points, further k-points of its own for the field's response): 29 s on 16 vCPUs (AMD EPYC)."]}}